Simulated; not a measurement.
{"step": "CH2C(C)C(C)CH2* → 2 CH2CC*", "face": "Ru(10-15)", "about": "Part of a network of reactions for the thermal atomic layer deposition of Ru on itself. The slab was cut from the crystal at rev-vdW-DF2's lattice (a = 2.711, c = 4.276 Å), and is 7.2 Å thick, with its lowest 50% of atoms held. It has narrow (0001) terraces, between steps of both close-packed sorts. In rev-vdW-DF2's tests of this slab with Cl, CO and an adatom, a finer k-mesh than the energies' moved an energy of adsorption by up to 0.01 eV (0.6%), a wider cell (where the site was the same) by 0.01 eV (0.6%), and more held layers by 0.13 eV (7.0%), where the percentages are of those energies' mean size.", "method": "Plane-wave PAW DFT in our DFT code. rev-vdW-DF2 made the structures and vibrations, from starts that learned potentials proposed, and r²SCAN+rVV10, optB88-vdW and RPBE are single points on those structures. optB88-vdW is close kin to rev-vdW-DF2, so their agreement shows little, and RPBE has no dispersion, so it binds large fragments too weakly. A star marks what is adsorbed. Each fragment is alone in its cell on a clean face, where a film that grows is crowded and rough. Energies are electronic, with no zero-point energy unless they say so. The slab is Ru80, with its lowest 40 atoms held, in a cell of 1.35 nm² by 22.5 Å, with a dipole correction. Its k-mesh is 2×2 shifted for structures and 3×3 for energies, which are extrapolated from a Gaussian smearing of 0.2 eV. Each energy had a search for lower electronic states. rev-vdW-DF2's also tested for a magnet, and the other methods have spin only where it found one. Wavenumbers are with the slab held still, so by the reduced mass the stretch of a bond to one of its atoms is too low, by up to about half where that atom is much the lighter. Reactants and products are each at their lowest found, and apart, from runs that aren't among those timed here. Atoms count as bonded within 1.22 times the sum of their covalent radii plus 0.1 Å, and hollows of different stacking aren't told apart.", "search": "The learned potential PET-MAD began 18 scans and 40 guesses with the bonds half made, and refined the lowest, which it also tried at 24 other places. Another learned potential climbed from 32 copies of the lowest tops. DFT tried 1 of the lowest paths, and a lower one may exist. Moves between sites and conformers are taken to be faster than the step. One calculator jumped between all these structures, which is the likely cause of any warning on its trajectory's energy.", "known_errors": ["Against 15 barriers of small molecules on Ru, Rh, Ir and NiAl, derived from measurements (three are those of functionals that match molecular beams, one of them RPBE), the mean absolute error was 0.41 eV (46% of the mean size) in rev-vdW-DF2, 0.50 (55%) in r²SCAN+rVV10, 0.35 (39%) in optB88-vdW and 0.16 (18%) in RPBE. On average rev-vdW-DF2 put the 7 from the gas 0.56 eV (77%) too low, the 5 splittings on the surface 0.29 eV (31%) too low and the 3 recombinations 0.28 eV (22%) too high. In rev-vdW-DF2, 29 differences between them of over 0.2 eV (0.87 on average) were 58% off, and 86% had the right sign. So rev-vdW-DF2 missed our pass mark (0.2 eV and 25%, with differences under 50% off and 85% right in sign). RPBE met it. Trends between faces are barely tested. No measured case had a halogen, a precursor or a large ligand, or was on Mo or a silicide.", "A random 162 steps were searched again on PET-MAD alone, about three times as hard and from another seed. In rev-vdW-DF2 its top was over 0.1 eV lower (about 14% of a typical barrier) in 24, and that much higher in 11. Only 10 of the lower ones were converged saddles that lead to the products, and those were at most 0.5 eV lower.", "As a test of the program alone, VASP made r²SCAN+rVV10 single points on the same structures for 1099 steps of smaller fragments without spin. Its barriers differed from our DFT code's by a mean 0.004 eV (0.6% of their mean size), and by at most 0.03."], "outcome": "The top is a saddle that was converged on DFT's forces, with a negative curvature along its mode. DFT relaxations from its two sides gave the structures before and after it. Those could stop at 0.05 eV/Å, so either may be a shelf and no true minimum.", "top_above_the_reactants_eV": {"rev-vdW-DF2": 0.89, "r²SCAN+rVV10": 0.98, "optB88-vdW": 0.87, "RPBE": 0.81, "range": "0.17 eV, 19% of their mean size (0.11 eV without RPBE)"}, "reaction_energy_eV": {"rev-vdW-DF2": -0.51, "r²SCAN+rVV10": -0.59, "optB88-vdW": -0.54, "RPBE": -0.68, "range": "0.17 eV, 29% of their mean size (0.08 eV without RPBE)", "signs": "agree"}, "rates": {"about": "By transition-state theory, at kT/h over the highest in free energy of the top and the two sides, with no tunnelling, diffusion or count of equivalent paths. Where two fragments meet, a constant is per site, and is to be multiplied by both coverages. The adsorbate's atoms vibrate harmonically on a rigid slab, with imaginary modes and those under 50 cm⁻¹ raised to that, which understates the entropy of what is loosely bound.", "°C": [200, 300, 400], "forward": {"rev-vdW-DF2_zero_point_change_to_the_top_eV": -0.07, "rev-vdW-DF2_prefactor_over_the_top_at_300_°C_per_s": "1.2e+13", "log10_rate_constant_per_s": {"rev-vdW-DF2": [4.3, 5.9, 7.0], "r²SCAN+rVV10": [3.3, 5.1, 6.4], "optB88-vdW": [4.5, 6.1, 7.2], "RPBE": [5.1, 6.6, 7.6], "range": [1.8, 1.5, 1.2], "range_without_RPBE": [1.2, 1.0, 0.8]}}, "backward": {"rev-vdW-DF2_zero_point_change_to_the_top_eV": -0.02, "rev-vdW-DF2_prefactor_over_the_top_at_300_°C_per_s": "5.5e+12", "log10_rate_constant_per_s": {"rev-vdW-DF2": [-1.9, 0.7, 2.5], "r²SCAN+rVV10": [-3.7, -0.8, 1.2], "optB88-vdW": [-2.0, 0.6, 2.4], "RPBE": [-2.9, -0.2, 1.8], "range": [1.8, 1.5, 1.3], "range_without_RPBE": [1.8, 1.5, 1.3]}}}, "in_rev-vdW-DF2": {"apart": {"CH2C(C)C(C)CH2*": "C to 3 Ru (×2); C to 1 Ru (×3); C to 2 Ru", "CH2CC*": "C to 3 Ru; C to 2 Ru; C to 1 Ru"}, "along_the_path": {"before": {"eV_against_the_top_on_the_structures_mesh": -0.87, "parting_C2–C6_Å": 1.48, "bonded": "C to 3 Ru (×2); C to 1 Ru (×3); C to 2 Ru"}, "top": {"eV_against_the_top_on_the_structures_mesh": 0.0, "parting_C2–C6_Å": 1.98, "bonded": "C to 3 Ru (×2); C to 1 Ru (×4)"}, "after": {"eV_against_the_top_on_the_structures_mesh": -1.07, "parting_C2–C6_Å": 2.89, "bonded": "C to 3 Ru (×2); C to 2 Ru (×2); C to 1 Ru (×2)"}}, "at_the_top": {"bonds_to_the_slab_Å": {"C1–Ru(s)": [2.03, 2.04, 2.06], "C2–Ru(s)": [2.12], "C3–Ru(s)": [2.23], "C6–Ru(s)": [2.12], "C7–Ru(s)": [2.03, 2.04, 2.06], "C8–Ru(s)": [2.23]}, "own_bonds_Å": {"C1–C2": 1.44, "C2–C3": 1.44, "C6–C7": 1.44, "C6–C8": 1.44}, "bader_charge_e": -1.38, "bader_charges_e": {"C1": -0.47, "C2": -0.15, "C3": -0.16, "C6": -0.15, "C7": -0.47, "C8": -0.16}, "work_function_eV": {"clean": 4.87, "with_it": 4.62}, "d_band_centre_of_the_bonded_atoms_when_clean_eV": -1.45, "largest_move_of_a_slab_atom_Å": 0.14, "wavenumbers_cm-1": "512i 155 199 263 309 331 339 398 428 440 507 509 539 555 622 624 843 846 943 963 1016 1035 1255 1263 1397 1399 2966 2968 3063 3064", "structure_Å": "C1 0.00 0.00 -0.03; C2 0.98 0.46 0.92; C3 1.73 -0.40 1.79; H4 1.23 -1.32 2.13; H5 2.39 0.06 2.54; C6 0.76 2.43 0.92; C7 -0.29 2.67 -0.03; C8 1.31 3.43 1.79; H9 2.05 3.12 2.54; H10 0.63 4.22 2.14; Ru(s) 0.17 1.37 -1.57; Ru(s) 0.49 -1.37 -1.46; Ru(s) -1.92 -0.23 -0.62; Ru(s) 2.42 1.61 -0.13; Ru(s) 2.82 -1.02 -0.06; Ru(s) -0.10 4.11 -1.46; Ru(s) -2.22 2.48 -0.62; Ru(s) 2.24 4.26 -0.06"}}, "run_times": ["a search for a fragment's poses with the learned potential PET-MAD (90 atoms): 878 s on 16 vCPUs (Intel Xeon).", "a search for a step's saddles with the learned potential PET-MAD (90 atoms): 417 s on 16 vCPUs (AMD EPYC).", "rev-vdW-DF2 search for a saddle and its ends in our DFT code, with the learned potential PET-MAD choosing the steps (90 atoms): 821 s on 16 vCPUs (Intel Xeon).", "rev-vdW-DF2 relaxation of a slab in our DFT code (80 atoms): 45 s on 16 vCPUs (AMD EPYC).", "rev-vdW-DF2 single point on a slab in our DFT code, with a search for lower electronic states, 3 runs (80 to 90 atoms): 29 to 542 s each on 16 vCPUs (AMD EPYC).", "r²SCAN+rVV10 single point on a slab in our DFT code, with a search for lower electronic states, 2 runs (80 to 90 atoms): 156 to 203 s each on 16 vCPUs (AMD EPYC).", "optB88-vdW single point on a slab in our DFT code, with a search for lower electronic states, 2 runs (80 to 90 atoms): 54 to 86 s each on 16 vCPUs (AMD EPYC).", "RPBE single point on a slab in our DFT code, with a search for lower electronic states, 2 runs (80 to 90 atoms): 37 to 64 s each on 16 vCPUs (AMD EPYC).", "searches for saddles and their ends with a learned potential, and not DFT (90 atoms): 25 s on one shared H100.", "rev-vdW-DF2 force constants of an adsorbate by finite differences in our DFT code, 2 runs (90 atoms): 923 to 1,305 s each on 16 vCPUs (Intel Xeon)."]}